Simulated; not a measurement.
{"formula": "C28H26N2O4Ti", "space_group": "C2", "property": "electric field gradients and quadrupole couplings", "method": {"name": "r²SCAN+rVV10", "program": "dft", "known_error": "In our tests on 74 crystals, 83 quadrupole couplings of various elements lay typically 10% from the measured ones, and within 25% four times in five, though small ones can be far off."}, "notes": ["The gradients are for atoms at rest. Vzz is the tensor's principal value of largest size. A coupling is the size of eQVzz/h, for the isotope's tabulated quadrupole moment Q (Stone, IAEA, INDC(NDS)-0833, 2021). A site's number counts its element's sites in the structure's order.", "Our tests had no ²H, and no ¹⁴N in a molecule. Where water or a CH₃, NH₃ or NH₄ group turns, a measured coupling is an average, and can be far smaller."], "caution": "Some of these results are doubtful; see the notes after them.", "values": {"sites": {"N": {"Vzz_1e21_V_per_m2": 1.48, "asymmetry": 0.91, "Vzz_axis": "towards a neighbouring C", "isotope": "14N", "quadrupole_coupling_size_MHz": 0.73, "highest_NQR_line_MHz": 0.713}, "H1": {"Vzz_1e21_V_per_m2": 2.88, "asymmetry": 0.07, "isotope": "2H", "quadrupole_coupling_size_MHz": 0.199, "highest_NQR_line_MHz": 0.152}, "H2": {"Vzz_1e21_V_per_m2": 2.88, "asymmetry": 0.05, "isotope": "2H", "quadrupole_coupling_size_MHz": 0.199, "highest_NQR_line_MHz": 0.152}, "H3": {"Vzz_1e21_V_per_m2": 2.94, "asymmetry": 0.04, "isotope": "2H", "quadrupole_coupling_size_MHz": 0.203, "highest_NQR_line_MHz": 0.155}, "H4": {"Vzz_1e21_V_per_m2": 2.69, "asymmetry": 0.02, "isotope": "2H", "quadrupole_coupling_size_MHz": 0.186, "highest_NQR_line_MHz": 0.14}, "H5": {"Vzz_1e21_V_per_m2": 2.97, "asymmetry": 0.05, "isotope": "2H", "quadrupole_coupling_size_MHz": 0.205, "highest_NQR_line_MHz": 0.156}, "H6": {"Vzz_1e21_V_per_m2": 2.71, "asymmetry": 0.02, "isotope": "2H", "quadrupole_coupling_size_MHz": 0.188, "highest_NQR_line_MHz": 0.141}, "H7": {"Vzz_1e21_V_per_m2": 2.76, "asymmetry": 0.08, "isotope": "2H", "quadrupole_coupling_size_MHz": 0.191, "highest_NQR_line_MHz": 0.147}, "H8": {"Vzz_1e21_V_per_m2": 2.82, "asymmetry": 0.06, "isotope": "2H", "quadrupole_coupling_size_MHz": 0.195, "highest_NQR_line_MHz": 0.149}, "H9": {"Vzz_1e21_V_per_m2": 2.64, "asymmetry": 0.08, "isotope": "2H", "quadrupole_coupling_size_MHz": 0.183, "highest_NQR_line_MHz": 0.14}, "H10": {"Vzz_1e21_V_per_m2": 2.71, "asymmetry": 0.08, "isotope": "2H", "quadrupole_coupling_size_MHz": 0.187, "highest_NQR_line_MHz": 0.144}, "H11": {"Vzz_1e21_V_per_m2": 2.84, "asymmetry": 0.07, "isotope": "2H", "quadrupole_coupling_size_MHz": 0.196, "highest_NQR_line_MHz": 0.151}, "H12": {"Vzz_1e21_V_per_m2": 2.89, "asymmetry": 0.06, "isotope": "2H", "quadrupole_coupling_size_MHz": 0.2, "highest_NQR_line_MHz": 0.153}, "H13": {"Vzz_1e21_V_per_m2": 2.9, "asymmetry": 0.08, "isotope": "2H", "quadrupole_coupling_size_MHz": 0.201, "highest_NQR_line_MHz": 0.155}, "Ti": {"Vzz_1e21_V_per_m2": -2.6, "asymmetry": 0.87, "isotope": "49Ti", "quadrupole_coupling_size_MHz": 15.5, "highest_NQR_line_MHz": 3.06}, "C1": {"Vzz_1e21_V_per_m2": -3.04, "asymmetry": 0.27}, "C2": {"Vzz_1e21_V_per_m2": 2.3, "asymmetry": 0.34}, "C3": {"Vzz_1e21_V_per_m2": 2.73, "asymmetry": 0.17}, "C4": {"Vzz_1e21_V_per_m2": 2.57, "asymmetry": 0.29}, "C5": {"Vzz_1e21_V_per_m2": 2.33, "asymmetry": 0.03}, "C6": {"Vzz_1e21_V_per_m2": 2.6, "asymmetry": 0.13}, "C7": {"Vzz_1e21_V_per_m2": -0.96, "asymmetry": 0.65}, "C8": {"Vzz_1e21_V_per_m2": 2.09, "asymmetry": 0.65}, "C9": {"Vzz_1e21_V_per_m2": 4.49, "asymmetry": 0.09}, "C10": {"Vzz_1e21_V_per_m2": 2.93, "asymmetry": 0.05}, "C11": {"Vzz_1e21_V_per_m2": 2.81, "asymmetry": 0.15}, "C12": {"Vzz_1e21_V_per_m2": 2.08, "asymmetry": 0.2}, "C13": {"Vzz_1e21_V_per_m2": -3.53, "asymmetry": 0.11}, "C14": {"Vzz_1e21_V_per_m2": 2.2, "asymmetry": 0.27}, "O1": {"Vzz_1e21_V_per_m2": 9.17, "asymmetry": 0.31, "isotope": "17O", "quadrupole_coupling_size_MHz": 5.68, "highest_NQR_line_MHz": 1.67}, "O2": {"Vzz_1e21_V_per_m2": 17.3, "asymmetry": 0.72, "isotope": "17O", "quadrupole_coupling_size_MHz": 10.7, "highest_NQR_line_MHz": 2.97}}}, "structure": {"cell": {"a": 24.981, "b": 7.294, "c": 6.299, "beta": 99.2}, "sites": [["N", "4c", 0.0262, 0.0042, 0.2229], ["H", "4c", 0.015, 0.5011, 0.6941], ["H", "4c", 0.0474, 0.832, 0.5777], ["H", "4c", 0.0578, 0.4499, 0.1121], ["H", "4c", 0.0929, 0.132, 0.8184], ["H", "4c", 0.1137, 0.7505, 0.2488], ["H", "4c", 0.1256, 0.0856, 0.0828], ["H", "4c", 0.1281, 0.5139, 0.5815], ["H", "4c", 0.1462, 0.1607, 0.5428], ["H", "4c", 0.1755, 0.6946, 0.5604], ["H", "4c", 0.1974, 0.4897, 0.7011], ["H", "4c", 0.211, 0.8593, 0.1102], ["H", "4c", 0.2014, 0.3343, 0.0214], ["H", "4c", 0.2327, 0.1327, 0.4098], ["Ti", "2a", 0, 0.8146, 0], ["C", "4c", 0.0407, 0.1373, 0.3251], ["C", "4c", 0.04, 0.597, 0.7963], ["C", "4c", 0.0579, 0.7698, 0.7345], ["C", "4c", 0.0627, 0.5691, 0.0157], ["C", "4c", 0.0901, 0.8521, 0.9142], ["C", "4c", 0.0929, 0.7261, 0.0874], ["C", "4c", 0.1185, 0.0327, 0.9179], ["C", "4c", 0.172, 0.0133, 0.8359], ["C", "4c", 0.1698, 0.5459, 0.5646], ["C", "4c", 0.1792, 0.0869, 0.6389], ["C", "4c", 0.2155, 0.9202, 0.9567], ["C", "4c", 0.2285, 0.0725, 0.5631], ["C", "4c", 0.2282, 0.483, 0.3121], ["C", "4c", 0.2352, 0.4055, 0.1153], ["O", "4c", 0.0555, 0.2704, 0.4279], ["O", "4c", 0.1783, 0.4628, 0.3681]], "relaxed_in": "r²SCAN+rVV10", "starting_structure": "a measured one from the Crystallography Open Database"}, "ground_state": {"method": "r²SCAN+rVV10", "program": "dft", "energy_above_hull_meV_per_atom": 226, "magnetic_order": "none"}, "notes_on_the_results": {"notes": ["By Löwdin's projections, N's p orbital along the axis of Vzz holds 1.35 electrons, and the two across it 1.38 each on average. These counts move charge from anions to cations, so they compare only between sites with like neighbours, and to about 0.03 electron. In our tests an imbalance of under 0.2 electron followed the gradient poorly.", "Where the asymmetry is near 1, Vzz's sign and axis say little.", "The remaining notes are on the crystal's structure and ground state.", "In our tests on crystals of molecules, so narrow a gap in r²SCAN+rVV10 was typically 25 to 40% narrower than HSE06's."]}, "run_times": {"this_property": ["r²SCAN+rVV10 single point with electric field gradients (61 atoms, 75 k-points): 38 s on 16 vCPUs (AMD EPYC).", "r²SCAN+rVV10 single point (61 atoms, 75 k-points): 48 s on 16 vCPUs (AMD EPYC).", "Together these used 23 vCPU-minutes."]}}